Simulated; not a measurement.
{"material": "amorphous Al₁O₀.₃₃N₀.₇₈ on InGaP₂", "family": "amorphous insulators on silicon, germanium and other cubic channels", "design": {"channel": "InGaP2", "host": "Al", "guest": "Al", "share": 0.2, "nitrogen": 0.7}, "what": "one periodic stack of amorphous Al₁O₀.₃₃N₀.₇₈ and InGaP₂(001), with two interfaces", "formula": "Al84Ga24In24N72O30P40", "method": "A stack is periodic, with two abrupt interfaces on InGaP₂(001), and has no native oxide, interlayer, hydrogen or fixed charge. Both of the channel's faces end in Ga and In. The insulator has just enough extra anions to take the electrons of the faces' cut bonds. The channel is an unstrained, ordered cell of eight atoms, and not a random alloy. The insulator was melted and quenched between the faces by the learned potential PET-MAD, with every mass set to 25 u, under restraints that keep the channel whole, its back bonds free of anions, the anions apart and the film unpolarised. Then r²SCAN relaxed it for up to about eight steps at one k-point, with the channel's inner planes held, and lined up the two sides by the potentials at their atoms. The insulator's edges are medians over 6 cells of the glass alone, which PET-MAD quenched and r²SCAN relaxed. They are from PBE0 with 1/ε∞ of exact exchange, in one snapshot of PET-MAD's zero-point and 300 K vibrations. The channel's edges are HSE06's at r²SCAN's lattice, with the valence edge raised as spin–orbit coupling raises r²SCAN's. The code is our DFT code, but for the channel's lattice and spin–orbit shift and the glass's ε∞, which are VASP's.", "check_against_measurements": {"summary": "This method failed its check, against internal photoemission from one group on 12 channels and photoemission from seven groups on silicon. Between channels, a change in the insulator's conduction edge over the channel's valence edge was 0.68 eV off (root mean square), where 0.5 was allowed and predicting no change gives 0.70. A change of insulator was 0.69 eV off for electrons, against 0.64, and 0.87 for holes, against 0.92. Without silica, both were about twice as far off as predicting no change. Against internal photoemission, the conduction edges of insulators other than silica lay 0.5 eV too low on silicon, on average, and 0.5 eV too high on germanium. Barriers for holes were 0.7 eV too high on average, and Al₂O₃'s and HfO₂'s on silicon 0.9 to 2.3 eV too high. Nine of the alloy channels weren't compared, SiGe among them. The channel's gap, which the barrier for electrons subtracts, is unchecked, as are the density, the permittivity and the bonds.", "properties": {}}, "caveats": ["The potential feels no long-range field, and it sets where the ions near the interface end up, and so the interface's dipole. Melting eight pairs again in r²SCAN moved their mean barriers by up to 0.7 eV, and the standard errors leave that out.", "A stack has a gap if r²SCAN gives it over 0.3 eV at its one k-point. The others are averaged in, and the mean is unsound if they are the majority.", "By our own rule, a cell is partly crystallised if its cations' strongest Bragg peak is over half a perfect crystal's. Glassy ones have 0.15 to 0.4 of it, and some lie between.", "The hybrid's gaps of these glasses can miss those of real films by about 2 eV either way. Silica's is 9.9 eV against a measured 8.9 (Afanas'ev and Stesmans, 2000)."], "this_stack": {"electron_barrier_ev": 1.105, "hole_barrier_ev": 1.519, "r2scan_gap_at_one_k_point_ev": 1.415}, "mean_of_all_stacks": {"electron_barrier_ev": 1.311, "hole_barrier_ev": 1.311, "percent_with_a_gap": 90.0}, "partly_crystallised": false, "strongest_bragg_peak_of_the_cations": 0.198, "mean_atom_of_the_channel_faces": {"bonds_to_insulator_anions": 1.812, "bonds_to_insulator_cations": 0.5, "bonds_along_the_face": 0.0, "share_with_under_four_bonds": 0.188}, "largest_force_left_ev_angstrom": 0.052, "quench_ps": 13.8, "structure_from_learned_potential": {"lattice_angstrom": [[11.355, 0.0, 0.0], [0.0, 11.355, 0.0], [0.0, 0.0, 33.85]], "sites_fractional": [["Ga", 0.9849, 0.997, 0.4098], ["In", 0.2544, 0.2657, 0.4277], ["Ga", 0.0117, 0.5095, 0.4183], ["In", 0.2998, 0.7951, 0.4262], ["Ga", 0.5297, 0.0003, 0.4222], ["In", 0.7112, 0.2296, 0.413], ["Ga", 0.5019, 0.5231, 0.4214], ["In", 0.7382, 0.7196, 0.4201], ["P", 0.1229, 0.3794, 0.3792], ["P", 0.3939, 0.1358, 0.3829], ["P", 0.1259, 0.8809, 0.379], ["P", 0.3855, 0.6422, 0.3783], ["P", 0.6091, 0.3876, 0.377], ["P", 0.8856, 0.1444, 0.3748], ["P", 0.6316, 0.8747, 0.3779], ["P", 0.8962, 0.6291, 0.3778], ["Ga", 0.0063, 0.2593, 0.334], ["In", 0.2591, 0.0111, 0.3374], ["Ga", 0.0102, 0.7578, 0.3356], ["In", 0.2568, 0.5101, 0.3365], ["Ga", 0.4981, 0.2533, 0.3361], ["In", 0.7549, 0.004, 0.3344], ["Ga", 0.5051, 0.7555, 0.3361], ["In", 0.7556, 0.5026, 0.3356], ["P", 0.1144, 0.125, 0.2935], ["P", 0.3856, 0.375, 0.2935], ["P", 0.1144, 0.625, 0.2935], ["P", 0.3856, 0.875, 0.2935], ["P", 0.6144, 0.125, 0.2935], ["P", 0.8856, 0.375, 0.2935], ["P", 0.6144, 0.625, 0.2935], ["P", 0.8856, 0.875, 0.2935], ["Ga", 0.0, 0.0, 0.2516], ["In", 0.25, 0.25, 0.2516], ["Ga", 0.0, 0.5, 0.2516], ["In", 0.25, 0.75, 0.2516], ["Ga", 0.5, 0.0, 0.2516], ["In", 0.75, 0.25, 0.2516], ["Ga", 0.5, 0.5, 0.2516], ["In", 0.75, 0.75, 0.2516], ["P", 0.1144, 0.375, 0.2097], ["P", 0.3856, 0.125, 0.2097], ["P", 0.1144, 0.875, 0.2097], ["P", 0.3856, 0.625, 0.2097], ["P", 0.6144, 0.375, 0.2097], ["P", 0.8856, 0.125, 0.2097], ["P", 0.6144, 0.875, 0.2097], ["P", 0.8856, 0.625, 0.2097], ["Ga", 0.0, 0.25, 0.1677], ["In", 0.25, 0.0, 0.1677], ["Ga", 0.0, 0.75, 0.1677], ["In", 0.25, 0.5, 0.1677], ["Ga", 0.5, 0.25, 0.1677], ["In", 0.75, 0.0, 0.1677], ["Ga", 0.5, 0.75, 0.1677], ["In", 0.75, 0.5, 0.1677], ["P", 0.1144, 0.125, 0.1258], ["P", 0.3856, 0.375, 0.1258], ["P", 0.1144, 0.625, 0.1258], ["P", 0.3856, 0.875, 0.1258], ["P", 0.6144, 0.125, 0.1258], ["P", 0.8856, 0.375, 0.1258], ["P", 0.6144, 0.625, 0.1258], ["P", 0.8856, 0.875, 0.1258], ["Ga", 0.9927, 0.0095, 0.0848], ["In", 0.2434, 0.2589, 0.0823], ["Ga", 0.0004, 0.5066, 0.0821], ["In", 0.2541, 0.7444, 0.0849], ["Ga", 0.4956, 0.006, 0.0848], ["In", 0.7533, 0.2476, 0.0838], ["Ga", 0.4982, 0.5046, 0.0839], ["In", 0.7444, 0.7553, 0.0816], ["P", 0.1185, 0.3929, 0.0386], ["P", 0.3944, 0.1407, 0.0428], ["P", 0.1291, 0.8943, 0.0497], ["P", 0.3901, 0.6328, 0.0401], ["P", 0.6153, 0.3766, 0.0445], ["P", 0.8862, 0.1292, 0.0367], ["P", 0.6034, 0.8855, 0.0409], ["P", 0.8874, 0.6365, 0.0365], ["Ga", 0.0062, 0.2702, 0.9948], ["In", 0.2616, 0.0142, 0.0032], ["Ga", 0.9986, 0.8001, 0.0092], ["In", 0.2887, 0.4932, 0.9937], ["Ga", 0.5093, 0.2608, 0.9966], ["In", 0.7051, 0.0411, 0.0011], ["Ga", 0.4644, 0.7906, 0.9961], ["In", 0.7575, 0.4799, 0.0002], ["Al", 0.0174, 0.4669, 0.5927], ["Al", 0.5637, 0.652, 0.7783], ["O", 0.3623, 0.7879, 0.8871], ["N", 0.1533, 0.6151, 0.7855], ["Al", 0.5623, 0.9063, 0.6262], ["N", 0.5455, 0.7158, 0.954], ["O", 0.5279, 0.2457, 0.6005], ["N", 0.4152, 0.5668, 0.6548], ["Al", 0.3451, 0.8515, 0.7475], ["Al", 0.8966, 0.2807, 0.8398], ["N", 0.518, 0.0353, 0.5316], ["O", 0.3082, 0.4971, 0.7274], ["N", 0.4302, 0.0093, 0.6215], ["N", 0.419, 0.9192, 0.452], ["N", 0.3581, 0.3154, 0.6663], ["N", 0.0073, 0.855, 0.5332], ["N", 0.1955, 0.8319, 0.7289], ["O", 0.1724, 0.949, 0.9147], ["Al", 0.0153, 0.3266, 0.4928], ["Al", 0.5767, 0.6151, 0.6382], ["O", 0.3978, 0.1446, 0.8251], ["O", 0.094, 0.6077, 0.6962], ["N", 0.2858, 0.3716, 0.8151], ["Al", 0.1624, 0.5823, 0.4933], ["Al", 0.652, 0.9275, 0.5435], ["Al", 0.8926, 0.5808, 0.5035], ["Al", 0.5208, 0.0906, 0.5857], ["N", 0.843, 0.1523, 0.6645], ["Al", 0.6012, 0.3735, 0.7698], ["Al", 0.1427, 0.7881, 0.7783], ["Al", 0.5419, 0.1273, 0.9179], ["Al", 0.9186, 0.9745, 0.5571], ["N", 0.5598, 0.1477, 0.6912], ["Al", 0.1514, 0.9819, 0.7102], ["Al", 0.9015, 0.677, 0.9004], ["N", 0.6114, 0.3874, 0.8235], ["Al", 0.9676, 0.0292, 0.779], ["Al", 0.8878, 0.8636, 0.4919], ["Al", 0.6371, 0.2792, 0.8617], ["N", 0.6632, 0.0065, 0.5971], ["Al", 0.653, 0.588, 0.9149], ["N", 0.2531, 0.2402, 0.7366], ["Al", 0.0635, 0.588, 0.8297], ["N", 0.2805, 0.0392, 0.6811], ["Al", 0.9281, 0.0378, 0.6999], ["N", 0.6291, 0.077, 0.7869], ["Al", 0.7012, 0.5583, 0.714], ["Al", 0.5333, 0.1602, 0.4957], ["Al", 0.7426, 0.0421, 0.8304], ["O", 0.4427, 0.7301, 0.7298], ["Al", 0.2791, 0.953, 0.6332], ["N", 0.9514, 0.4252, 0.6411], ["N", 0.9279, 0.6579, 0.8401], ["Al", 0.1773, 0.3602, 0.8547], ["N", 0.0107, 0.8761, 0.7932], ["N", 0.1543, 0.6654, 0.5421], ["N", 0.1319, 0.1727, 0.9666], ["Al", 0.4499, 0.0171, 0.6848], ["O", 0.2881, 0.8295, 0.7988], ["O", 0.2079, 0.1881, 0.5603], ["O", 0.2958, 0.6152, 0.9411], ["N", 0.0274, 0.9197, 0.68], ["O", 0.6621, 0.7479, 0.8903], ["N", 0.8484, 0.5304, 0.7233], ["Al", 0.7944, 0.8671, 0.768], ["Al", 0.2853, 0.5345, 0.8157], ["Al", 0.0258, 0.8916, 0.6282], ["Al", 0.3617, 0.347, 0.7215], ["N", 0.5198, 0.8777, 0.8275], ["O", 0.2544, 0.9669, 0.5151], ["N", 0.8288, 0.7185, 0.4792], ["O", 0.5631, 0.3146, 0.5065], ["Al", 0.505, 0.4058, 0.9276], ["Al", 0.8016, 0.5492, 0.8368], ["N", 0.8471, 0.2506, 0.4966], ["O", 0.8182, 0.7452, 0.9445], ["Al", 0.9689, 0.5023, 0.6889], ["N", 0.1945, 0.7248, 0.4694], ["Al", 0.6728, 0.6612, 0.4948], ["Al", 0.0595, 0.046, 0.9428], ["Al", 0.9637, 0.2669, 0.6496], ["N", 0.5679, 0.5202, 0.7431], ["Al", 0.7171, 0.357, 0.514], ["N", 0.6582, 0.4504, 0.9474], ["N", 0.6262, 0.164, 0.9624], ["N", 0.5077, 0.275, 0.895], ["Al", 0.2324, 0.2913, 0.9445], ["Al", 0.3458, 0.2504, 0.7881], ["Al", 0.242, 0.1952, 0.6777], ["N", 0.026, 0.3541, 0.5493], ["N", 0.8054, 0.5415, 0.8937], ["O", 0.8864, 0.3606, 0.9669], ["Al", 0.1878, 0.3472, 0.5556], ["O", 0.4012, 0.4068, 0.4458], ["O", 0.16, 0.4292, 0.9456], ["O", 0.5657, 0.9079, 0.6781], ["Al", 0.6387, 0.3669, 0.6027], ["N", 0.6633, 0.6296, 0.8216], ["N", 0.8319, 0.004, 0.7425], ["Al", 0.3741, 0.7074, 0.6255], ["Al", 0.5036, 0.2526, 0.6542], ["N", 0.1756, 0.527, 0.8627], ["N", 0.868, 0.1381, 0.8107], ["N", 0.7613, 0.3441, 0.5691], ["Al", 0.7719, 0.5176, 0.5671], ["N", 0.9467, 0.8441, 0.8887], ["Al", 0.54, 0.6785, 0.5682], ["N", 0.2633, 0.7966, 0.6465], ["Al", 0.3324, 0.9235, 0.9172], ["N", 0.9054, 0.9832, 0.4549], ["Al", 0.3745, 0.2038, 0.8741], ["Al", 0.8026, 0.0861, 0.4814], ["Al", 0.0992, 0.2503, 0.7418], ["Al", 0.8919, 0.2587, 0.5536], ["Al", 0.5895, 0.785, 0.7068], ["N", 0.6398, 0.1106, 0.4556], ["N", 0.6256, 0.535, 0.5933], ["Al", 0.409, 0.9442, 0.5037], ["N", 0.6485, 0.6627, 0.6809], ["N", 0.4453, 0.9803, 0.7431], ["Al", 0.4016, 0.3652, 0.4955], ["N", 0.4149, 0.0492, 0.8957], ["Al", 0.1401, 0.76, 0.6807], ["O", 0.8648, 0.4185, 0.8094], ["Al", 0.6705, 0.8024, 0.9386], ["N", 0.5031, 0.5424, 0.8946], ["N", 0.425, 0.6232, 0.8143], ["Al", 0.5002, 0.0303, 0.8473], ["N", 0.9226, 0.5841, 0.5625], ["Al", 0.6587, 0.7849, 0.8406], ["Al", 0.4374, 0.5818, 0.7101], ["N", 0.7464, 0.2896, 0.7415], ["N", 0.7924, 0.9739, 0.522], ["Al", 0.0202, 0.7139, 0.5687], ["N", 0.3585, 0.8926, 0.9696], ["N", 0.0189, 0.4956, 0.4744], ["Al", 0.1587, 0.8164, 0.5136], ["N", 0.4732, 0.2838, 0.7558], ["N", 0.2779, 0.4477, 0.5202], ["Al", 0.2323, 0.1341, 0.5102], ["Al", 0.1496, 0.5266, 0.7392], ["Al", 0.1022, 0.1328, 0.5982], ["Al", 0.875, 0.4064, 0.7554], ["N", 0.7779, 0.8843, 0.8229], ["N", 0.7927, 0.2808, 0.8852], ["O", 0.0431, 0.2977, 0.8476], ["N", 0.605, 0.7696, 0.5302], ["N", 0.2017, 0.4585, 0.599], ["Al", 0.2637, 0.5627, 0.5609], ["O", 0.2466, 0.2684, 0.8924], ["O", 0.8881, 0.9257, 0.6071], ["O", 0.0584, 0.6663, 0.9225], ["Al", 0.3913, 0.7764, 0.8341], ["N", 0.0045, 0.8971, 0.9654], ["Al", 0.9268, 0.823, 0.8362], ["O", 0.0402, 0.7422, 0.6193], ["Al", 0.709, 0.2311, 0.689], ["O", 0.908, 0.0709, 0.9252], ["N", 0.742, 0.5168, 0.5122], ["N", 0.5281, 0.7567, 0.615], ["O", 0.3758, 0.2015, 0.4948], ["N", 0.65, 0.7981, 0.7567], ["Al", 0.5225, 0.1319, 0.7462], ["N", 0.1099, 0.2078, 0.6463], ["O", 0.7224, 0.9493, 0.9428], ["Al", 0.54, 0.5263, 0.8415], ["Al", 0.1711, 0.5577, 0.9162], ["Al", 0.5638, 0.9278, 0.7768], ["O", 0.6416, 0.3419, 0.6559], ["N", 0.1407, 0.2281, 0.4775], ["Al", 0.768, 0.1435, 0.7656], ["Al", 0.8101, 0.0616, 0.6167], ["N", 0.6012, 0.6231, 0.4479], ["O", 0.1424, 0.9824, 0.6051], ["N", 0.9379, 0.1272, 0.5806], ["Al", 0.8017, 0.401, 0.9223], ["N", 0.049, 0.0984, 0.7367], ["N", 0.388, 0.3467, 0.9654], ["Al", 0.3113, 0.449, 0.6394], ["Al", 0.4253, 0.6702, 0.9187], ["N", 0.0363, 0.3959, 0.7353], ["Al", 0.7717, 0.1407, 0.9137], ["Al", 0.0765, 0.8236, 0.9203], ["O", 0.3864, 0.6403, 0.5746], ["Al", 0.8718, 0.9041, 0.9325], ["N", 0.6511, 0.0946, 0.8724]]}, "structure_after_r2scan": {"lattice_angstrom": [[11.355, 0.0, 0.0], [0.0, 11.355, 0.0], [0.0, 0.0, 33.85]], "sites_fractional": [["Ga", 0.9784, 0.9859, 0.4107], ["In", 0.2445, 0.2487, 0.4263], ["Ga", 0.0061, 0.4996, 0.4179], ["In", 0.2903, 0.7766, 0.4259], ["Ga", 0.521, 0.9852, 0.4218], ["In", 0.71, 0.2176, 0.4168], ["Ga", 0.4946, 0.5068, 0.4207], ["In", 0.7304, 0.705, 0.4199], ["P", 0.1201, 0.3723, 0.3787], ["P", 0.3906, 0.1267, 0.3828], ["P", 0.1226, 0.8735, 0.3796], ["P", 0.3847, 0.6329, 0.3774], ["P", 0.6087, 0.3746, 0.3783], ["P", 0.8838, 0.1386, 0.3766], ["P", 0.6285, 0.8654, 0.3778], ["P", 0.8936, 0.6238, 0.3775], ["Ga", 0.0021, 0.2548, 0.3342], ["In", 0.2543, 0.0049, 0.3376], ["Ga", 0.0076, 0.7544, 0.3356], ["In", 0.2528, 0.5053, 0.3363], ["Ga", 0.4952, 0.2476, 0.3364], ["In", 0.7516, 0.0002, 0.3353], ["Ga", 0.5022, 0.7515, 0.3358], ["In", 0.7509, 0.4967, 0.3363], ["P", 0.1144, 0.125, 0.2935], ["P", 0.3856, 0.375, 0.2935], ["P", 0.1144, 0.625, 0.2935], ["P", 0.3856, 0.875, 0.2935], ["P", 0.6144, 0.125, 0.2935], ["P", 0.8856, 0.375, 0.2935], ["P", 0.6144, 0.625, 0.2935], ["P", 0.8856, 0.875, 0.2935], ["Ga", 0.0, 0.0, 0.2516], ["In", 0.25, 0.25, 0.2516], ["Ga", 0.0, 0.5, 0.2516], ["In", 0.25, 0.75, 0.2516], ["Ga", 0.5, 0.0, 0.2516], ["In", 0.75, 0.25, 0.2516], ["Ga", 0.5, 0.5, 0.2516], ["In", 0.75, 0.75, 0.2516], ["P", 0.1144, 0.375, 0.2097], ["P", 0.3856, 0.125, 0.2097], ["P", 0.1144, 0.875, 0.2097], ["P", 0.3856, 0.625, 0.2097], ["P", 0.6144, 0.375, 0.2097], ["P", 0.8856, 0.125, 0.2097], ["P", 0.6144, 0.875, 0.2097], ["P", 0.8856, 0.625, 0.2097], ["Ga", 0.0, 0.25, 0.1677], ["In", 0.25, 0.0, 0.1677], ["Ga", 0.0, 0.75, 0.1677], ["In", 0.25, 0.5, 0.1677], ["Ga", 0.5, 0.25, 0.1677], ["In", 0.75, 0.0, 0.1677], ["Ga", 0.5, 0.75, 0.1677], ["In", 0.75, 0.5, 0.1677], ["P", 0.1144, 0.125, 0.1258], ["P", 0.3856, 0.375, 0.1258], ["P", 0.1144, 0.625, 0.1258], ["P", 0.3856, 0.875, 0.1258], ["P", 0.6144, 0.125, 0.1258], ["P", 0.8856, 0.375, 0.1258], ["P", 0.6144, 0.625, 0.1258], ["P", 0.8856, 0.875, 0.1258], ["Ga", 0.9935, 0.0064, 0.0849], ["In", 0.2471, 0.2539, 0.0822], ["Ga", 0.0018, 0.5016, 0.082], ["In", 0.2553, 0.7419, 0.0849], ["Ga", 0.4985, 0.0005, 0.0845], ["In", 0.7547, 0.2446, 0.0832], ["Ga", 0.4994, 0.5013, 0.0835], ["In", 0.7473, 0.7501, 0.0814], ["P", 0.1155, 0.3804, 0.0379], ["P", 0.3926, 0.1288, 0.0422], ["P", 0.125, 0.8878, 0.0496], ["P", 0.3842, 0.6211, 0.0398], ["P", 0.6111, 0.3673, 0.0434], ["P", 0.8834, 0.1197, 0.0362], ["P", 0.5982, 0.8717, 0.0407], ["P", 0.8849, 0.6231, 0.0358], ["Ga", 0.004, 0.2539, 0.9936], ["In", 0.253, 0.0061, 0.002], ["Ga", 0.9966, 0.7854, 0.0102], ["In", 0.2853, 0.4723, 0.9938], ["Ga", 0.5084, 0.2428, 0.9957], ["In", 0.7043, 0.0231, 0.0009], ["Ga", 0.4535, 0.7768, 0.9955], ["In", 0.7539, 0.4654, 0.998], ["Al", 0.0055, 0.4374, 0.5912], ["Al", 0.5546, 0.6209, 0.7776], ["O", 0.3512, 0.7603, 0.8868], ["N", 0.143, 0.5817, 0.7844], ["Al", 0.5532, 0.8758, 0.6257], ["N", 0.5323, 0.6975, 0.9542], ["O", 0.5177, 0.2154, 0.5998], ["N", 0.4061, 0.5352, 0.6544], ["Al", 0.3348, 0.8185, 0.7468], ["Al", 0.8873, 0.2498, 0.8392], ["N", 0.5081, 0.0096, 0.531], ["O", 0.2974, 0.4635, 0.7261], ["N", 0.4209, 0.9779, 0.6211], ["N", 0.4109, 0.901, 0.4511], ["N", 0.3489, 0.283, 0.6652], ["N", 0.9975, 0.827, 0.5324], ["N", 0.1858, 0.7987, 0.7278], ["O", 0.1623, 0.9242, 0.9131], ["Al", 0.0047, 0.3022, 0.4907], ["Al", 0.5675, 0.5843, 0.6377], ["O", 0.3873, 0.1141, 0.8245], ["O", 0.0835, 0.5752, 0.6951], ["N", 0.2745, 0.3406, 0.8142], ["Al", 0.1559, 0.5542, 0.4923], ["Al", 0.6424, 0.8996, 0.543], ["Al", 0.8831, 0.5547, 0.5028], ["Al", 0.5105, 0.0604, 0.5851], ["N", 0.8341, 0.1203, 0.6639], ["Al", 0.5906, 0.3416, 0.7693], ["Al", 0.1308, 0.7543, 0.7769], ["Al", 0.5333, 0.1001, 0.9177], ["Al", 0.9096, 0.9467, 0.5561], ["N", 0.5498, 0.1161, 0.691], ["Al", 0.1419, 0.9487, 0.7094], ["Al", 0.8953, 0.6489, 0.8995], ["N", 0.6007, 0.3565, 0.823], ["Al", 0.9568, 0.9973, 0.7776], ["Al", 0.8788, 0.8378, 0.4909], ["Al", 0.6285, 0.2495, 0.8613], ["N", 0.6531, 0.9772, 0.5966], ["Al", 0.6495, 0.5596, 0.912], ["N", 0.2439, 0.2067, 0.7356], ["Al", 0.053, 0.554, 0.8285], ["N", 0.2713, 0.0063, 0.6806], ["Al", 0.9184, 0.004, 0.6989], ["N", 0.6195, 0.0443, 0.7862], ["Al", 0.6913, 0.5264, 0.7131], ["Al", 0.5213, 0.1366, 0.4954], ["Al", 0.7327, 0.0116, 0.8298], ["O", 0.4333, 0.6976, 0.7292], ["Al", 0.2697, 0.9211, 0.6326], ["N", 0.9423, 0.393, 0.6399], ["N", 0.9202, 0.6287, 0.8389], ["Al", 0.1683, 0.3302, 0.8546], ["N", 0.9965, 0.8423, 0.791], ["N", 0.1448, 0.638, 0.5411], ["N", 0.1279, 0.1474, 0.9664], ["Al", 0.4407, 0.9852, 0.6844], ["O", 0.2765, 0.7964, 0.7981], ["O", 0.1962, 0.1608, 0.5584], ["O", 0.2884, 0.5871, 0.9406], ["N", 0.0181, 0.8857, 0.6793], ["O", 0.6543, 0.7179, 0.8902], ["N", 0.8383, 0.4976, 0.7224], ["Al", 0.7866, 0.8344, 0.7678], ["Al", 0.2751, 0.5032, 0.8147], ["Al", 0.0162, 0.8619, 0.627], ["Al", 0.3524, 0.3139, 0.7204], ["N", 0.5098, 0.8464, 0.8272], ["O", 0.2428, 0.9417, 0.5132], ["N", 0.8203, 0.6927, 0.479], ["O", 0.5506, 0.2914, 0.5059], ["Al", 0.4986, 0.3807, 0.9266], ["Al", 0.7946, 0.5199, 0.8356], ["N", 0.8348, 0.2254, 0.4946], ["O", 0.8096, 0.7162, 0.9439], ["Al", 0.9582, 0.47, 0.6877], ["N", 0.1852, 0.6972, 0.4679], ["Al", 0.6651, 0.6368, 0.4942], ["Al", 0.052, 0.0215, 0.9418], ["Al", 0.9547, 0.2349, 0.6484], ["N", 0.558, 0.4885, 0.7424], ["Al", 0.7058, 0.3315, 0.513], ["N", 0.6529, 0.4259, 0.9462], ["N", 0.6227, 0.1406, 0.9609], ["N", 0.4993, 0.2477, 0.8948], ["Al", 0.2279, 0.2671, 0.944], ["Al", 0.3343, 0.2194, 0.7873], ["Al", 0.2331, 0.1622, 0.6767], ["N", 0.0154, 0.3268, 0.5474], ["N", 0.8002, 0.5129, 0.8922], ["O", 0.883, 0.3417, 0.9659], ["Al", 0.1769, 0.32, 0.5539], ["O", 0.3916, 0.3903, 0.445], ["O", 0.1508, 0.4014, 0.9449], ["O", 0.5566, 0.8764, 0.6776], ["Al", 0.6292, 0.3369, 0.6019], ["N", 0.6544, 0.5987, 0.821], ["N", 0.8225, 0.9717, 0.7418], ["Al", 0.3649, 0.6758, 0.625], ["Al", 0.4944, 0.2197, 0.6534], ["N", 0.1666, 0.4974, 0.8619], ["N", 0.8584, 0.1071, 0.8097], ["N", 0.7508, 0.3156, 0.5677], ["Al", 0.7607, 0.4897, 0.566], ["N", 0.9379, 0.8152, 0.8881], ["Al", 0.531, 0.6496, 0.5679], ["N", 0.2531, 0.7648, 0.6455], ["Al", 0.3222, 0.8984, 0.9167], ["N", 0.8915, 0.9571, 0.4535], ["Al", 0.367, 0.1759, 0.8733], ["Al", 0.7893, 0.0589, 0.4805], ["Al", 0.0899, 0.217, 0.7402], ["Al", 0.8819, 0.2311, 0.5519], ["Al", 0.58, 0.7532, 0.7061], ["N", 0.6304, 0.0902, 0.4558], ["N", 0.615, 0.5042, 0.5926], ["Al", 0.3975, 0.9221, 0.5026], ["N", 0.6415, 0.6322, 0.6801], ["N", 0.4353, 0.9475, 0.7426], ["Al", 0.3912, 0.3422, 0.4941], ["N", 0.4071, 0.0221, 0.8952], ["Al", 0.1284, 0.7282, 0.6792], ["O", 0.8568, 0.3881, 0.8084], ["Al", 0.6622, 0.7746, 0.9386], ["N", 0.4965, 0.5172, 0.8941], ["N", 0.4154, 0.5922, 0.8137], ["Al", 0.4907, 0.0001, 0.8468], ["N", 0.9118, 0.5549, 0.5619], ["Al", 0.649, 0.7539, 0.8404], ["Al", 0.4266, 0.549, 0.7097], ["N", 0.736, 0.2573, 0.7409], ["N", 0.7828, 0.9472, 0.5214], ["Al", 0.0098, 0.6846, 0.5678], ["N", 0.3449, 0.877, 0.9698], ["N", 0.009, 0.4714, 0.4737], ["Al", 0.1474, 0.7868, 0.5122], ["N", 0.4629, 0.2516, 0.7552], ["N", 0.2657, 0.4224, 0.5188], ["Al", 0.2204, 0.1087, 0.5079], ["Al", 0.1392, 0.4933, 0.7381], ["Al", 0.0937, 0.1033, 0.5969], ["Al", 0.8649, 0.3729, 0.7542], ["N", 0.7676, 0.8537, 0.8227], ["N", 0.7841, 0.252, 0.8846], ["O", 0.0332, 0.2686, 0.848], ["N", 0.5979, 0.7419, 0.5308], ["N", 0.1928, 0.428, 0.598], ["Al", 0.2531, 0.5351, 0.5604], ["O", 0.2399, 0.2401, 0.8921], ["O", 0.8789, 0.8977, 0.606], ["O", 0.0519, 0.6399, 0.9217], ["Al", 0.3804, 0.7455, 0.8338], ["N", 0.9988, 0.8731, 0.9644], ["Al", 0.9173, 0.7931, 0.8356], ["O", 0.0293, 0.7124, 0.6184], ["Al", 0.6995, 0.1988, 0.6885], ["O", 0.9002, 0.0445, 0.9247], ["N", 0.7319, 0.4904, 0.5112], ["N", 0.5183, 0.7259, 0.615], ["O", 0.3643, 0.1779, 0.4935], ["N", 0.6414, 0.7661, 0.7562], ["Al", 0.5125, 0.0994, 0.7458], ["N", 0.1013, 0.1764, 0.6454], ["O", 0.716, 0.9218, 0.943], ["Al", 0.5307, 0.4963, 0.8408], ["Al", 0.1628, 0.5298, 0.9156], ["Al", 0.5541, 0.8953, 0.7763], ["O", 0.6329, 0.3084, 0.655], ["N", 0.1286, 0.2024, 0.475], ["Al", 0.7575, 0.1104, 0.7647], ["Al", 0.8005, 0.0325, 0.6156], ["N", 0.5927, 0.6083, 0.447], ["O", 0.1334, 0.9531, 0.6046], ["N", 0.9284, 0.0998, 0.5796], ["Al", 0.796, 0.3737, 0.9213], ["N", 0.0399, 0.0649, 0.7356], ["N", 0.3828, 0.3252, 0.9648], ["Al", 0.3024, 0.4175, 0.6383], ["Al", 0.4178, 0.6442, 0.9188], ["N", 0.0261, 0.3624, 0.7336], ["Al", 0.7627, 0.1123, 0.9133], ["Al", 0.0685, 0.7974, 0.9195], ["O", 0.3777, 0.6093, 0.5741], ["Al", 0.8641, 0.8754, 0.9322], ["N", 0.6423, 0.0661, 0.8717]]}, "definitions": "The barrier for holes is the channel's valence edge less the insulator's, and that for electrons is the insulator's conduction edge less the channel's. By our own rule, the glass's valence edge passes over one filled level for every 20 anions, which in oxides usually puts it 0.2 to 0.7 eV under the highest, and with nitrogen can put it further. Its conduction edge passes over up to as many empty levels that are spread over fewer than ten atoms.", "run_times": ["r²SCAN and HSE06 on the channel's crystal in our DFT code (8 atoms): 85 s on 16 vCPUs (Intel Xeon).", "melt, quench and vibrations of the glass with PET-MAD, 6 runs (135 atoms): 2,981 to 3,969 s each on 4 vCPUs (AMD EPYC).", "r²SCAN relaxation of the glass in our DFT code, 6 runs (135 atoms): 101 to 313 s each on 16 vCPUs (AMD EPYC, Intel Xeon).", "levels of the glass in our DFT code, once with HSE06 and twice with dielectric-dependent PBE0, 6 runs (135 atoms): 125 to 267 s each on 16 vCPUs (AMD EPYC).", "melt and quench of the insulator on the channel with PET-MAD, 10 runs (274 atoms): 1,048 to 1,700 s each on 16 vCPUs (AMD EPYC, Intel Xeon).", "r²SCAN relaxation of the stack in our DFT code, 10 runs (274 atoms): 141 to 676 s each on 16 vCPUs (AMD EPYC, Intel Xeon)."]}